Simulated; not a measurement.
{"formula": "RbLu(SO4)2", "space_group": "P2/c", "property": "elastic stiffness", "method": {"name": "r²SCAN, from the stresses under strains of about 1% with the atoms relaxed, at 0 K", "program": "dft", "known_error": "In our tests of r²SCAN on semiconductors and insulators without moments, the bulk modulus was typically 6% from the measured one (167 crystals), and the shear modulus 4%, mostly too high (57)."}, "notes": ["The constants are the independent ones, in Voigt's notation, with x along a and y in the plane of a and b.", "The first three moduli are a polycrystal's, as Hill's means of Reuss's and Voigt's bounds, and they give the sound speeds and the Debye temperature. The hydrostatic bulk modulus is a single crystal's, in the limit of zero pressure. The minimum conductivity is Cahill's estimate of what vibrations alone would carry in the same solid fully disordered, at high temperature, and isn't the crystal's.", "An elastically stable crystal can still have unstable vibrations.", "The remaining notes are on the crystal's structure and ground state.", "The gap in r²SCAN is typically 20 to 30% too narrow, by our tests."], "structure": {"cell": {"a": 8.791, "b": 5.081, "c": 7.591, "beta": 95.73}, "sites": [["Rb", "2e", 0, 0.1866, 0.25], ["Lu", "2f", 0.5, 0.1025, 0.25], ["S", "4g", 0.286, 0.3228, 0.8424], ["O", "4g", 0.1441, 0.3166, 0.9234], ["O", "4g", 0.2812, 0.1515, 0.6832], ["O", "4g", 0.3257, 0.4044, 0.2971], ["O", "4g", 0.4191, 0.2077, 0.9597]], "relaxed_in": "r²SCAN", "starting_structure": "a calculated one from the Materials Project"}, "values": {"bulk_modulus_GPa": 37.0, "shear_modulus_GPa": 24.7, "young_modulus_GPa": 60.6, "poisson_ratio": 0.23, "elastically_stable": true, "elastic_constants_GPa": {"C11": 63.4, "C12": 30.9, "C13": 13.0, "C22": 98.5, "C23": 22.7, "C33": 65.4, "C44": 28.1, "C55": 17.4, "C66": 32.3, "C15": -4.6, "C25": 0.0, "C35": -11.7, "C46": -0.5}, "density_g_per_cm3": 4.45, "hydrostatic_bulk_modulus_GPa": 34.0, "bulk_modulus_bounds_GPa": [34.0, 40.1], "shear_modulus_bounds_GPa": [23.1, 26.3], "universal_anisotropy_index": 0.86, "bulk_over_shear_modulus": 1.5, "young_moduli_along_x_y_z_GPa": [52.3, 77.5, 52.2], "linear_compressibilities_along_x_y_z_per_TPa": [12.3, 3.05, 14.1], "longitudinal_sound_speed_km_per_s": 3.96, "transverse_sound_speed_km_per_s": 2.35, "mean_sound_speed_km_per_s": 2.61, "debye_temperature_K": 322, "minimum_lattice_thermal_conductivity_W_per_m_K": 0.83}, "ground_state": {"method": "r²SCAN", "program": "dft", "energy_above_hull_meV_per_atom": 0, "magnetic_order": "none"}, "run_times": {"this_property": ["r²SCAN relaxation in a fixed cell for the elastic constants, 8 runs (24 atoms, 60 k-points): from 38 s to 94 s (both of those: 6 steps) on 4 vCPUs, summing to 9.2 min.", "r²SCAN relaxation in a fixed cell for the elastic constants (24 atoms, 60 k-points, 1 step): 6 s on 16 vCPUs (AMD EPYC).", "Together these used 38 vCPU-minutes."]}}